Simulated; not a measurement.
{"reaction": "Ti(OiPr)4 → Ti(OiPr)3 + OiPr", "what": "Loss of OiPr from tetraisopropoxotitanium (TTIP) as a radical, in the gas", "ligands": {"OiPr": "isopropoxo"}, "about": "Each species is calculated as one uncharged molecule in vacuum, in its lowest form found, whatever its form in a real solid, liquid or vapour. Molecules are chosen to fill series, and some have never been made.", "series": ["Loss of OiPr from M(OiPr)4 as a radical, in the gas", "Loss of X from Ti(OiPr)3X as a radical, in the gas", "Loss of X from TiX4 as a radical, in the gas", "Loss of OiPr from Ti(OiPr)3Z as a radical, in the gas", "Loss of OiPr from Ti(OiPr)Z3 as a radical, in the gas", "Loss of OiPr from Ti(OiPr)ₙ(NMe2)₄₋ₙ as a radical, in the gas", "Loss of OiPr from Ti(OiPr)ₙCl₄₋ₙ as a radical, in the gas", "Loss of OiPr from Ti(OiPr)ₙCp₄₋ₙ as a radical, in the gas"], "method": {"program": "The DFT code, in Gaussian basis sets, with all electrons and scalar relativity (X2C).", "structures": "Shapes, conformers and spins were searched with the learned potential OrbMol-v2. The lowest few of each spin were then relaxed in PBE0-D3(BJ), which also gave the harmonic vibrations. That used x2c-TZVPPall on C and H, and the energies' basis on other atoms.", "energies": "Single points on those structures, each with a search for lower electronic states, in x2c-TZVPPall (quadruple zeta from K on) with added diffuse functions, and with no counterpoise correction. Open shells are unrestricted, and so is a singlet where that lowers it. Each species has the spin that is lowest in ωB97M-V, which is the main method. ωB97M(2) is a double hybrid. Its second-order term can fail badly for a partly filled d shell, above all in the first row.", "thermal_terms": "An ideal gas at 1 bar, of rigid rotors with PBE0-D3(BJ)'s unscaled harmonic vibrations. The entropy of modes under about 100 cm⁻¹ is damped by Grimme's formula. Only one conformer counts, so entropies and free energies of floppy molecules are rough. All the methods share these terms, and the spin–orbit shift.", "charges_and_bond_orders": "Intrinsic charges and spin populations come from the DFT code's own form of intrinsic atomic orbitals, and bond orders are Wiberg–Mayer indices in similar orbitals.", "spin_orbit_coupling": "Only degenerate radicals' first-order lowering is counted, from their PBE0 orbitals, or for a free atom from the DFT code's built-in PBE atom."}, "check_against_measurements": "This reaction counts as unchecked, as the check had too few cases like it. On 30 measured transition metals' bond enthalpies (nearly all to F, Cl or methyl, and none of them to Zr or Hf), ωB97M-V is off by a mean of 18 kJ/mol (4.8%), and passes the marks that were set beforehand.", "check_of_the_search": "Of 139 random reactions that were searched again, with 2.5 times the effort and other random starts, 0 of 263 species and 2 of 32 saddles came out over 4 kJ/mol lower. The largest fall in a barrier was 41 kJ/mol (13%). The reaction enthalpies moved by a mean of 0.1 kJ/mol (0.04%). That leaves out 1 whose repeat hadn't ended.", "products_less_reactants": {"enthalpy_at_298_K_kJ_per_mol": {"ωB97M-V": 392.1, "PBE0-D3(BJ)": 390.6, "r²SCAN-D4": 409.2, "ωB97M(2)": 410.6}, "agreement": "The 4 values agree on its sign. They span 20 kJ/mol, or 5% of ωB97M-V's.", "its_parts_kJ_per_mol": {"ωB97M-V electronic energy": 402.8, "spin–orbit shift": 0.0, "PBE0-D3(BJ) zero-point energy": -12.5, "heating to 298 K": 1.8}, "PBE0-D3(BJ)_entropy_at_298_K_J_per_mol_K": 234, "ωB97M-V_Gibbs_energy_at_1_bar_kJ_per_mol": {"298 K": 322, "500 K": 273, "700 K": 223}, "D3(BJ)_dispersion's_part_of_PBE0's_value_kJ_per_mol": 30.7}, "the_broken_bond_in_PBE0-D3(BJ)": {"ligand": "OiPr", "distances_Å": {"Ti–O": 1.8}, "bond_order": 0.95, "relaxed_force_constant_N_per_m": 338, "ligand's_intrinsic_charge_e": -0.38, "ligand's_Bader_charge_e": -0.58, "electronic_energy_to_part_the_unrelaxed_fragments_kJ_per_mol": 438, "their_relaxation_afterwards_kJ_per_mol": {"the rest": -32, "the ligand": -5}}, "ceilings_on_the_rate": {"method": "A rough ceiling, as no path was searched: the equilibrium constant, times the rate at which the two products would rejoin if every collision of hard spheres 5 Å across did so, and at most kT/h. A barrier to rejoining, a change of spin or the need to line up makes the real rate lower, perhaps by powers of ten. It's the forward rate alone, in the high-pressure limit, so a small molecule at a reactor's pressure can be far slower, and a surface far faster. The rates aren't checked against measurements, and an error of 10 kJ/mol changes one 8-fold at 300 °C. The methods share their entropies, whose error can be tenfold too, and isn't in the spread.", "200 °C": {"log10_of_the_rate_per_s": {"ωB97M-V": -21.1, "PBE0-D3(BJ)": -20.9, "r²SCAN-D4": -23.0, "ωB97M(2)": -23.1}, "spread_across_methods_in_powers_of_ten": 2.2, "in_ωB97M-V": {"set_by": "the products' parting", "ΔH_kJ_per_mol": 391, "log10_of_the_prefactor_of_exp(−ΔH/RT)_per_s": 22.0}}, "300 °C": {"log10_of_the_rate_per_s": {"ωB97M-V": -13.5, "PBE0-D3(BJ)": -13.4, "r²SCAN-D4": -15.0, "ωB97M(2)": -15.2}, "spread_across_methods_in_powers_of_ten": 1.8, "in_ωB97M-V": {"set_by": "the products' parting", "ΔH_kJ_per_mol": 389, "log10_of_the_prefactor_of_exp(−ΔH/RT)_per_s": 22.0}}, "400 °C": {"log10_of_the_rate_per_s": {"ωB97M-V": -8.2, "PBE0-D3(BJ)": -8.0, "r²SCAN-D4": -9.5, "ωB97M(2)": -9.6}, "spread_across_methods_in_powers_of_ten": 1.6, "in_ωB97M-V": {"set_by": "the products' parting", "ΔH_kJ_per_mol": 388, "log10_of_the_prefactor_of_exp(−ΔH/RT)_per_s": 22.0}}}, "species": [{"species": "Ti(OiPr)4", "name": "tetraisopropoxotitanium (TTIP)", "formula": "C12H28O4Ti", "spin": "singlet", "starts_relaxed": {"by the learned potential": 56, "by DFT, until clearly higher": 2}, "in_PBE0-D3(BJ)": {"bonds_to_the_centre": [{"ligand": "OiPr", "count": 4, "distances_Å": {"Ti–O": 1.792}, "bond_order": 0.98, "relaxed_force_constant_N_per_m": 344, "ligand's_intrinsic_charge_e": -0.37}], "angles_degrees": {"O–Ti–O": [108, 109, 110, 111]}, "centre's_charge_e": {"intrinsic": 1.48, "Bader": 2.32}, "dipole_moment_D": 1.73, "highest_filled_level_eV": -7.33, "orbital_gap_eV": 6.83, "zero_point_energy_kJ_per_mol": 1031.8, "entropy_at_298_K_J_per_mol_K": 687, "strongest_harmonic_infrared_bands_[cm⁻¹,km/mol]": [[626, 299], [1033, 577], [1175, 992], [1192, 406], [3129, 300]], "atoms_Å": "Ti 0.000 0.000 0.000; C -1.862 -3.023 0.758; C -2.476 -1.800 0.104; C -2.776 -2.026 -1.366; O -1.633 -0.690 0.260; H -2.532 -3.881 0.680; H -1.664 -2.831 1.813; H -0.916 -3.273 0.273; H -3.416 -1.559 0.619; H -3.481 -2.850 -1.496; H -3.209 -1.130 -1.812; H -1.857 -2.272 -1.905; C -1.978 2.315 -1.919; C -0.645 1.803 -2.430; C -0.793 0.951 -3.676; O 0.007 1.066 -1.431; H -1.836 2.925 -1.026; H -2.628 1.476 -1.659; H -2.476 2.921 -2.678; H -0.002 2.662 -2.665; H -1.430 0.089 -3.467; H 0.180 0.590 -4.010; H -1.245 1.527 -4.486; C 3.101 -0.879 -1.675; C 2.093 -1.902 -1.184; C 1.335 -2.549 -2.328; O 1.195 -1.304 -0.287; H 3.828 -1.343 -2.345; H 2.588 -0.080 -2.215; H 3.637 -0.438 -0.834; H 2.626 -2.684 -0.627; H 0.795 -1.788 -2.896; H 2.019 -3.064 -3.005; H 0.615 -3.275 -1.948; C 0.696 3.345 1.372; C 1.264 2.027 1.865; C 2.691 1.812 1.394; O 0.444 0.967 1.453; H 0.702 3.369 0.280; H -0.332 3.468 1.716; H 1.288 4.185 1.740; H 1.254 2.027 2.963; H 3.351 2.590 1.784; H 2.736 1.841 0.302; H 3.061 0.842 1.730"}}, {"species": "Ti(OiPr)3", "name": "triisopropoxotitanium", "formula": "C9H21O3Ti", "spin": "doublet", "⟨S²⟩_in_ωB97M-V": 0.752, "starts_relaxed": {"by the learned potential": 48, "by DFT, until clearly higher": 2}, "in_PBE0-D3(BJ)": {"bonds_to_the_centre": [{"ligand": "OiPr", "count": 3, "distances_Å": {"Ti–O": 1.795}, "bond_order": 0.95, "relaxed_force_constant_N_per_m": 378, "ligand's_intrinsic_charge_e": -0.42}], "angles_degrees": {"O–Ti–O": [119, 120, 121]}, "centre's_charge_e": {"intrinsic": 1.23, "Bader": 1.91}, "centre's_intrinsic_spin_population": 1.07, "dipole_moment_D": 0.5, "highest_filled_level_eV": -5.19, "orbital_gap_eV": 4.32, "zero_point_energy_kJ_per_mol": 771.3, "entropy_at_298_K_J_per_mol_K": 621, "strongest_harmonic_infrared_bands_[cm⁻¹,km/mol]": [[618, 212], [1059, 456], [1182, 218], [1204, 1258], [3131, 258]], "atoms_Å": "Ti 0.000 0.000 0.000; C -1.129 -3.202 1.741; C -1.299 -1.791 2.273; C -2.756 -1.444 2.519; O -0.740 -0.873 1.383; H -1.520 -3.936 2.449; H -0.075 -3.419 1.563; H -1.667 -3.312 0.796; H -0.755 -1.706 3.224; H -3.322 -1.527 1.588; H -3.197 -2.120 3.254; H -2.847 -0.422 2.888; C 0.312 -2.536 -3.034; C 1.279 -1.502 -2.490; C 1.604 -0.427 -3.510; O 0.746 -0.921 -1.339; H -0.623 -2.055 -3.329; H 0.732 -3.040 -3.907; H 0.089 -3.286 -2.274; H 2.211 -2.009 -2.205; H 2.288 0.308 -3.085; H 2.066 -0.859 -4.399; H 0.690 0.090 -3.812; C 0.713 3.836 0.882; C 0.059 3.163 -0.310; C 0.818 3.419 -1.599; O -0.042 1.790 -0.080; H 0.152 3.625 1.793; H 0.757 4.918 0.742; H 1.731 3.462 1.010; H -0.960 3.558 -0.419; H 1.838 3.037 -1.514; H 0.332 2.914 -2.436; H 0.866 4.487 -1.819"}}, {"species": "OiPr", "name": "isopropoxyl radical", "formula": "C3H7O", "smiles": "CC(C)[O]", "spin": "doublet", "⟨S²⟩_in_ωB97M-V": 0.754}], "run_times": ["search over shapes, conformers and spins, with the learned potential OrbMol-v2, 3 runs (11 to 45 atoms): 14 to 1,999 s each on 4 vCPUs (AMD EPYC).", "PBE0-D3(BJ) relaxations and vibrations, in the DFT code, 2 runs (34 to 45 atoms): 531 to 665 s each on 16 vCPUs (AMD EPYC).", "single points in four functionals, with PBE0's charges and bond orders, in the DFT code, 2 runs (34 to 45 atoms): 230 to 293 s each on 16 vCPUs (AMD EPYC).", "PBE0-D3(BJ) relaxations and vibrations, in the DFT code (11 atoms): 35 s on 4 vCPUs (AMD EPYC).", "single points in four functionals, with PBE0's charges and bond orders, in the DFT code (11 atoms): 49 s on 4 vCPUs (AMD EPYC).", "PBE0-D3(BJ) single points of the two unrelaxed fragments, in the DFT code (34 atoms): 14 s on 16 vCPUs (AMD EPYC)."]}